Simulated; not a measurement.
{"formula": "Ti3Sb", "space_group": "I4/mcm", "property": "phonon-limited electrical resistivity", "method": {"name": "An attempt at harmonic phonons and their coupling to each spin's electrons by linear response in PBEsol, without spin–orbit coupling", "program": "dft", "known_error": "It leaves out magnons and disorder of the spins, and in our tests it gave 0.24 to 0.79 times the measured resistivities of seven magnets that are ordered at 300 K, and Fe's current a polarisation of 21%, against 77% measured in a film (arXiv:2412.20531)."}, "notes": ["It's in PBEsol since we don't run r²SCAN's linear response on magnets.", "The remaining notes are on the crystal's structure and ground state.", "A real form can lie above another if it is made at high pressure or temperature. DFT can also misrank two forms, as r²SCAN puts rutile above anatase, and hcp Co above bcc."], "caution": "The crystal's structure or ground state is in some doubt; see the notes after the results.", "structure": {"cell": {"a": 10.545, "c": 5.236}, "sites": [["Ti", "4a", 0, 0, 0.25], ["Ti", "4b", 0, 0.5, 0.25], ["Ti", "16k", 0.0761, 0.2161, 0], ["Sb", "8h", 0.1623, 0.6623, 0]], "relaxed_in": "r²SCAN", "starting_structure": "a calculated one from the Materials Project"}, "values": {"resistivity_300K_microohm_cm": null}, "ground_state": {"method": "r²SCAN", "program": "dft", "energy_above_hull_meV_per_atom": 78, "magnetic_order": "antiferromagnetic", "kind_of_order_is_decided_in_this_method": false}, "notes_on_the_results": {"notes": ["No value is given. PBEsol loses its moments, so the response would be of another state than the ground state's. Either state may be the real one.", "The remaining notes are on the crystal's structure and ground state.", "The crystal lies 78 meV per atom above another structure of this formula, a measured one (COD 1531827) in space group Pm-3n.", "The magnetic order is undecided, since the lowest states are too close to rank with confidence. Only some starts reach its moments, and DFT often gives such a metal moments that the real one lacks, so this one's may not be real."]}, "run_times": {"this_property": ["PBEsol single point (32 atoms, 24 k-points, spin-polarised): 46 s on 4 vCPUs (Intel Xeon).", "PBEsol single point, 2 runs (32 atoms, 160 k-points): 11 s and 67 s (spin-polarised) on 16 vCPUs.", "PBEsol relaxation (32 atoms, 72 k-points, 5 steps): 31 s on 16 vCPUs (Intel Xeon).", "Together these used 32 vCPU-minutes."]}}